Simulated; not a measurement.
{"material": "amorphous SiO₂/largely crystalline HfO₂ with an oxide layer of 50% Gd and 50% Sm", "family": "dipole layers between amorphous silica and largely crystalline hafnia", "design": {"dopant": "Sm", "codopant": "Gd", "share": 50}, "added_cations_1e14_per_cm2": {"Gd": 3.63, "Sm": 3.63}, "method": "Learned potentials made this structure. NEP89 quenched the two films, and PET-MAD relaxed them, and then, with every mass set to 25 u, melted the middle of the stack at 5000 K, held it at 3200 K for 4.5 ps, cooled it to 1400 K in 9 ps and then to 100 K, and relaxed it. r²SCAN in VASP at 420 eV (PAW, Γ point, dipole correction) then relaxed it for up to 12 steps, towards 0.12 eV/Å. Atoms tagged 0 stayed where the potentials put them, and those tagged 2 moved as one body. A threshold shift is the vacuum step of a blank, which is the same stack with a layer of HfO₂, less this stack's. The learned potential is poor for open 4f shells, so it melted Y in place of Gd, and only the DFT relaxation tells the two apart. There Gd is trivalent, with its 4f electrons held in the core, so their levels are left out of the gap. The learned potential is poor for open 4f shells, so it melted Y in place of Sm, and only the DFT relaxation tells the two apart. There Sm is trivalent, with its 4f electrons held in the core, so their levels are left out of the gap. Our DFT code has no PAW file of Eu, Gd or Yb with 4f in the core, so VASP calculated these cells. The undoped ones are our DFT code's.", "check_against_measurements": "This method missed its check: for six elements, differences between mean shifts were 0.32 V off, where 0.25 was allowed and predicting no change gives 0.44. That supports a large change's direction, and not its size. The other quantities are unchecked. Measured with Gd alone, in other stacks: about −0.35 V from a cap of unknown dose, though +0.11 V without the gate's silicon overlayer (Caraveo-Frescas et al., Applied Physics Letters, 2012). No measured shift was compared for Sm.", "limits": "There is no silicon channel, gate metal or fixed charge, and the layer was put at the interface by hand. The potentials have no explicit long-range electrostatics. PET-MAD's energies favour large dipoles more than r²SCAN's do, so it probably exaggerates differences between layers. The slab's free faces can set its gap. The melt's height is fixed by an assumed volume for each oxide, which the added thickness mostly repeats.", "note": "This is one small glass. Its step scatters from glass to glass by 0.6 to 1.2 V, depending on the layer, so only the mean of many is a prediction. A state's shares are of its weight inside VASP's PAW spheres, and another division would give other shares.", "caution": "Some of these results are doubtful; see the notes after them.", "zero_of_the_shifts": "The blank only adds HfO₂ to HfO₂, which should shift nothing, yet its vacuum step lies 0.26 ± 0.05 V from that of the stack with no layer, for an unknown cause. So the zero of these shifts is unsure by about that much, and those from the blank were mostly more negative than the measured ones.", "threshold_shift_of_all_cells_V": {"mean": -0.564, "standard_error": 0.083, "cells": 127, "mean_from_the_stack_with_no_layer": -0.296}, "r2SCAN": {"vacuum_step_hafnia_less_silica_eV": -1.786, "slab_gap_eV": 4.012, "highest_filled_state_shares": {"O": 0.93, "Si": 0.0, "Hf": 0.01, "Gd": 0.01, "Sm": 0.05}, "lowest_empty_state_shares": {"O": 0.14, "Si": 0.0, "Hf": 0.86, "Gd": 0.0, "Sm": 0.0}, "threshold_shift_V": -0.138, "largest_force_left_eV_per_angstrom": 0.097, "dopants": {"Gd": {"effective_coordination_number": 5.25, "oxygen_bond_angstrom": 2.3, "share_of_its_oxygens_on_Si": 0.35, "share_of_its_oxygens_on_Hf": 0.6}, "Sm": {"effective_coordination_number": 5.13, "oxygen_bond_angstrom": 2.322, "share_of_its_oxygens_on_Si": 0.35, "share_of_its_oxygens_on_Hf": 0.65}}, "Si_O_Si_bridges": 43, "oxygens_on_one_Si": 10, "O_O_bonds": 0}, "structure_from_the_learned_potentials": {"cell_angstrom": [10.5, 10.5, 29.0], "elements": "O O O O O Si O Si O O O O Si O Si O Si O Si O O O O Si O Si Si Si O Si O O O Si O Si Si O Si Si O O Si O O Si O Si O O O O O O O Si Si O O O O Si O O O O O O Si O O Si O O O O Hf O Hf Hf Hf Hf O O O O O O O Hf O O O O O O Hf O Hf Hf O O O O O O Hf O O O O Hf O Hf O O O Hf O Hf O O O O Hf O O O O O Hf Hf Hf O O Hf Hf O O Hf O Hf Hf Hf Gd O O Sm O Sm O O O Gd Gd Gd O Sm Sm O O O O O", "tags": "11101000101010011001111111101001000111111101001000110011101000000100001011211122222121222121112122121111212211212121222222112212221211111211211211111111111111111111", "positions_angstrom": [[4.25, 1.812, 10.155], [2.667, 7.746, 9.752], [5.257, 5.757, 13.842], [7.817, 4.798, 7.836], [0.12, 4.134, 12.029], [1.522, 1.25, 6.085], [5.402, 3.393, 7.579], [4.64, 0.647, 6.216], [6.205, 0.148, 12.512], [2.52, 8.545, 5.265], [4.031, 4.343, 9.69], [1.077, 5.396, 6.566], [4.407, 0.455, 9.287], [9.558, 6.74, 7.797], [8.636, 4.002, 6.68], [9.562, 0.899, 9.103], [2.176, 7.968, 11.289], [3.071, 0.876, 5.971], [10.462, 2.067, 8.439], [2.95, 9.316, 11.891], [0.574, 8.073, 11.297], [7.757, 6.778, 9.778], [1.92, 4.435, 13.904], [9.898, 3.615, 10.65], [3.712, 0.608, 13.951], [2.921, 9.828, 13.422], [6.47, 9.756, 11.233], [1.106, 8.886, 5.982], [8.371, 6.862, 12.616], [4.436, 5.568, 5.584], [0.708, 10.421, 5.522], [0.512, 2.948, 9.682], [4.964, 9.688, 5.583], [10.241, 6.297, 6.378], [1.336, 2.779, 5.48], [0.062, 0.584, 13.35], [5.899, 4.563, 12.907], [9.419, 0.174, 14.38], [3.891, 3.206, 10.882], [9.068, 0.849, 10.656], [2.514, 6.66, 12.196], [9.441, 4.981, 9.924], [2.011, 4.146, 6.112], [10.163, 0.442, 11.782], [1.316, 8.785, 7.609], [4.153, 4.334, 8.064], [2.457, 3.066, 11.629], [5.995, 3.208, 6.055], [0.04, 7.7, 5.6], [4.352, 5.691, 7.205], [0.822, 7.211, 14.324], [1.282, 10.016, 13.773], [7.597, 3.036, 5.949], [9.241, 5.176, 5.71], [2.956, 10.261, 9.095], [1.415, 3.38, 12.838], [7.324, 6.786, 11.369], [9.753, 3.099, 7.421], [6.436, 8.143, 11.584], [5.626, 4.54, 5.19], [3.855, 8.33, 7.504], [4.02, 8.399, 5.874], [4.667, 7.1, 5.138], [5.421, 1.825, 5.451], [1.115, 1.322, 7.63], [5.391, 9.949, 10.051], [2.792, 3.655, 7.465], [5.012, 0.698, 7.801], [2.661, 8.774, 8.526], [3.067, 4.83, 5.07], [4.884, 3.499, 12.156], [8.626, 5.834, 8.766], [0.744, 2.061, 13.499], [4.38, 0.222, 18.063], [2.224, 2.06, 23.929], [7.404, 5.73, 18.293], [4.121, 9.61, 19.795], [5.843, 8.369, 19.957], [7.473, 8.458, 23.502], [2.222, 5.872, 22.406], [0.473, 8.459, 23.504], [0.474, 3.207, 23.504], [7.474, 6.985, 22.114], [7.339, 8.316, 17.871], [0.472, 9.709, 21.919], [0.189, 0.29, 18.244], [0.474, 1.736, 22.114], [5.724, 7.313, 23.928], [0.474, 4.459, 21.921], [5.725, 6.971, 18.402], [9.221, 9.752, 23.875], [7.484, 3.1, 18.223], [1.821, 8.193, 19.67], [5.364, 7.19, 16.349], [9.222, 2.06, 23.928], [5.807, 3.128, 20.03], [3.974, 8.458, 23.505], [7.472, 1.735, 22.114], [5.765, 1.776, 18.434], [5.722, 5.871, 22.406], [7.56, 0.473, 18.305], [3.847, 2.762, 18.494], [9.154, 5.67, 20.317], [2.225, 10.118, 16.492], [2.223, 7.311, 23.93], [4.045, 5.609, 18.273], [5.722, 0.622, 22.403], [9.223, 7.311, 23.929], [5.718, 0.415, 20.223], [3.958, 8.176, 18.35], [3.971, 4.457, 21.923], [0.381, 9.576, 19.827], [7.472, 9.708, 21.918], [2.319, 6.763, 18.403], [3.971, 9.708, 21.921], [2.207, 5.281, 20.125], [2.22, 9.753, 23.878], [2.222, 0.622, 22.404], [0.473, 6.986, 22.115], [9.223, 0.623, 22.403], [5.723, 2.062, 23.929], [5.722, 4.503, 23.88], [6.399, 9.628, 15.263], [9.191, 0.382, 20.313], [7.473, 3.207, 23.504], [3.973, 1.735, 22.115], [9.312, 8.377, 19.437], [3.973, 6.984, 22.118], [7.471, 4.458, 21.921], [2.22, 4.502, 23.881], [7.483, 4.385, 19.838], [9.223, 5.872, 22.405], [7.56, 9.488, 19.705], [9.054, 2.008, 16.538], [9.759, 8.553, 16.51], [0.262, 4.528, 19.762], [4.134, 4.285, 19.789], [9.222, 4.501, 23.877], [2.317, 0.306, 20.108], [8.968, 6.993, 17.651], [5.723, 9.753, 23.877], [9.329, 1.832, 18.571], [1.041, 8.715, 15.593], [3.973, 3.207, 23.505], [2.977, 6.302, 14.286], [6.585, 5.347, 11.643], [0.297, 5.986, 18.234], [8.265, 10.328, 16.204], [8.262, 6.12, 15.902], [4.315, 9.211, 16.324], [5.699, 5.661, 20.243], [8.767, 2.476, 10.959], [0.681, 2.937, 18.542], [2.209, 1.266, 18.007], [7.647, 3.584, 16.081], [5.697, 1.336, 14.107], [3.312, 8.571, 14.396], [0.032, 6.478, 12.536], [6.792, 7.281, 14.749], [6.724, 3.559, 13.925], [2.206, 7.294, 16.493], [7.904, 10.259, 10.644], [6.069, 1.983, 16.311], [9.184, 3.193, 20.07]]}, "structure_after_r2SCAN": {"cell_angstrom": [10.5, 10.5, 29.0], "elements": "O O O O O Si O Si O O O O Si O Si O Si O Si O O O O Si O Si Si Si O Si O O O Si O Si Si O Si Si O O Si O O Si O Si O O O O O O O Si Si O O O O Si O O O O O O Si O O Si O O O O Hf O Hf Hf Hf Hf O O O O O O O Hf O O O O O O Hf O Hf Hf O O O O O O Hf O O O O Hf O Hf O O O Hf O Hf O O O O Hf O O O O O Hf Hf Hf O O Hf Hf O O Hf O Hf Hf Hf Gd O O Sm O Sm O O O Gd Gd Gd O Sm Sm O O O O O", "tags": "11101000101010011001111111101001000111111101001000110011101000000100001011211122222121222121112122121111212211212121222222112212221211111211211211111111111111111111", "positions_angstrom": [[4.198, 1.826, 10.153], [2.692, 7.67, 9.677], [5.18, 5.812, 13.791], [7.817, 4.798, 7.836], [0.046, 4.073, 12.033], [1.522, 1.25, 6.085], [5.402, 3.393, 7.579], [4.64, 0.647, 6.216], [6.262, 0.268, 12.43], [2.52, 8.545, 5.265], [4.02, 4.359, 9.685], [1.077, 5.396, 6.566], [4.379, 0.476, 9.273], [9.558, 6.74, 7.797], [8.636, 4.002, 6.68], [9.553, 0.892, 9.069], [2.229, 7.963, 11.205], [3.071, 0.876, 5.971], [10.462, 2.067, 8.439], [3.089, 9.318, 11.655], [0.632, 8.153, 11.201], [7.73, 6.819, 9.716], [1.825, 4.55, 13.88], [9.846, 3.607, 10.635], [3.714, 0.71, 13.715], [3.041, 9.868, 13.163], [6.464, 9.819, 11.186], [1.106, 8.886, 5.982], [8.277, 6.886, 12.521], [4.436, 5.568, 5.584], [0.708, 10.421, 5.522], [0.485, 2.947, 9.692], [4.964, 9.688, 5.583], [10.241, 6.297, 6.378], [1.336, 2.779, 5.48], [0.206, 0.611, 13.251], [5.835, 4.679, 12.811], [9.762, 0.024, 14.423], [3.858, 3.23, 10.866], [9.022, 0.87, 10.599], [2.522, 6.696, 12.171], [9.422, 5.008, 9.951], [2.011, 4.146, 6.112], [10.11, 0.555, 11.759], [1.316, 8.785, 7.609], [4.153, 4.334, 8.064], [2.427, 3.147, 11.615], [5.995, 3.208, 6.055], [0.04, 7.7, 5.6], [4.352, 5.691, 7.205], [0.727, 7.42, 14.207], [1.414, 10.021, 13.456], [7.597, 3.036, 5.949], [9.241, 5.176, 5.71], [2.939, 10.265, 9.083], [1.395, 3.445, 12.832], [7.238, 6.849, 11.278], [9.753, 3.099, 7.421], [6.383, 8.218, 11.576], [5.626, 4.54, 5.19], [3.855, 8.33, 7.504], [4.02, 8.399, 5.874], [4.667, 7.1, 5.138], [5.421, 1.825, 5.451], [1.115, 1.322, 7.63], [5.394, 9.991, 10.01], [2.792, 3.655, 7.465], [5.012, 0.698, 7.801], [2.661, 8.774, 8.526], [3.067, 4.83, 5.07], [4.86, 3.514, 12.143], [8.626, 5.834, 8.766], [0.832, 2.082, 13.51], [4.051, 0.634, 17.869], [1.904, 2.5, 23.667], [7.054, 6.012, 18.022], [3.806, 10.03, 19.564], [5.544, 8.799, 19.74], [7.154, 8.898, 23.24], [1.903, 6.311, 22.145], [0.154, 8.899, 23.243], [0.154, 3.647, 23.242], [7.154, 7.424, 21.852], [7.092, 8.644, 17.72], [0.153, 10.149, 21.658], [-0.191, 0.656, 17.956], [0.155, 2.176, 21.853], [5.405, 7.752, 23.666], [0.154, 4.899, 21.66], [5.442, 7.341, 18.214], [8.902, 10.192, 23.614], [7.233, 3.404, 18.087], [1.491, 8.622, 19.387], [5.154, 7.489, 16.176], [8.903, 2.5, 23.666], [5.484, 3.558, 19.776], [3.655, 8.897, 23.244], [7.153, 2.175, 21.852], [5.431, 2.184, 18.208], [5.403, 6.311, 22.144], [7.212, 0.848, 18.121], [3.491, 3.156, 18.317], [8.837, 6.116, 19.995], [1.937, 10.424, 16.195], [1.904, 7.751, 23.669], [3.751, 5.986, 18.032], [5.403, 1.062, 22.142], [8.904, 7.75, 23.668], [5.386, 0.834, 20.013], [3.693, 8.538, 18.191], [3.652, 4.897, 21.661], [0.08, 9.999, 19.582], [7.153, 10.148, 21.657], [2.048, 7.161, 18.18], [3.652, 10.147, 21.659], [1.909, 5.7, 19.902], [1.901, 10.192, 23.617], [1.903, 1.062, 22.143], [0.154, 7.425, 21.853], [8.904, 1.063, 22.141], [5.404, 2.502, 23.667], [5.403, 4.943, 23.619], [6.305, 10.057, 15.13], [8.896, 0.833, 20.073], [7.154, 3.647, 23.243], [3.654, 2.175, 21.854], [9.003, 8.805, 19.298], [3.653, 7.424, 21.856], [7.152, 4.898, 21.659], [1.901, 4.942, 23.62], [7.17, 4.755, 19.613], [8.904, 6.312, 22.144], [7.239, 9.886, 19.51], [8.751, 2.374, 16.331], [9.62, 8.722, 16.48], [-0.03, 4.924, 19.53], [3.811, 4.689, 19.55], [8.903, 4.941, 23.616], [1.973, 0.718, 19.852], [8.705, 7.289, 17.599], [5.404, 10.193, 23.616], [9.004, 2.245, 18.406], [0.744, 9.016, 15.357], [3.654, 3.647, 23.244], [2.917, 6.468, 14.344], [6.414, 5.459, 11.502], [0.063, 6.337, 18.014], [8.219, 10.584, 16.166], [8.083, 6.47, 15.777], [4.121, 9.58, 16.112], [5.391, 6.08, 20.013], [8.67, 2.494, 10.865], [0.338, 3.32, 18.343], [1.875, 1.661, 17.678], [7.374, 4.06, 15.951], [5.651, 1.592, 13.958], [3.518, 8.649, 14.118], [-0.006, 6.501, 12.43], [6.628, 7.62, 14.516], [6.792, 3.736, 13.746], [2.051, 7.676, 16.298], [7.924, 10.218, 10.592], [5.665, 2.496, 16.178], [8.891, 3.628, 19.896]]}, "notes_on_the_results": {"known_limit": "Where our DFT code holds a lanthanide's 4f shell in the core, it uses pslibrary's PAW files with an added f projector. That projector was set by agreement with VASP, so a repeat in VASP isn't wholly independent. "}, "run_times": ["melt and quench of 2 cells with the learned potential PET-MAD, 64 runs (164 atoms): 3,923 to 6,856 s each on 4 vCPUs (AMD EPYC).", "r²SCAN relaxation in VASP, 127 runs (164 atoms): 1,276 to 7,498 s each on 16 vCPUs (AMD EPYC, Intel Xeon).", "HSE06 single point in VASP, 4 runs (164 atoms): 1,474 to 2,266 s each on 16 vCPUs (AMD EPYC)."]}